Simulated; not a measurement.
{"formula": "MgS", "space_group": "Fm-3m", "property": "the optical frequencies, with the atoms that move in each", "method": {"name": "lattice dynamics at Γ, starting from the crystal as relaxed in r²SCAN-L", "program": "VASP 6.6.1", "run_in": "r²SCAN-L", "as_run": ["VASP calculated the vibrations at Γ from displacements in r²SCAN-L, for the relaxed crystal."], "in_general": "The harmonic frequencies at the zone centre of the primitive cell are calculated in the ground state's own method and magnetic order, for a metal or an insulator. They leave out the longitudinal shift, anharmonicity and the rest of the zone, so they can't show that a crystal is stable. Against 15 or more crystals' measurements, r²SCAN's and HSE06's highest frequency was typically 2 or 3% off, more if soft. Our DFT code gives the force constants, or VASP the forces on displaced atoms, from which our own scripts take them. The scripts impose the crystal's symmetry and the acoustic sum rule, and find the modes."}, "notes": ["VASP calculated the vibrations at Γ from displacements in r²SCAN-L, for the relaxed crystal."], "values": {"lowest_optical_vibration_at_Γ_in_cm⁻¹": 241, "highest_vibration_at_Γ_without_the_longitudinal_shift_in_cm⁻¹": 241}, "structure": {"cell": {"a": 5.172}, "sites": [["Mg", "4a", 0, 0, 0], ["S", "4b", 0.5, 0.5, 0.5]], "relaxed_in": "r²SCAN-L", "starting_structure": "a measured one from the Crystallography Open Database"}, "notes_on_the_results": {"notes": ["Optical vibrations at Γ in cm⁻¹: 241 (×3). Its kinetic energy is 57% Mg and 43% S. In a polar crystal these are the transverse frequencies.", "Each element's frequency in cm⁻¹, if one of its atoms moved in every primitive cell, all in step, with the other atoms held, as a root mean square over sites and directions: Mg 182 and S 158. That leaves out the forces between an atom and its own copies, the nearest 3.7 Å away, so an atom that moved alone could be far faster. The root mean square of all the frequencies at Γ, with the three acoustic ones as zero, is 170 cm⁻¹."]}, "run_times": {"this_calculation": ["VASP, r²SCAN-L forces in one displaced cell for Γ phonons, 4 runs (2 atoms, 7×7×7 k-mesh): 25 to 29 s each on 16 vCPUs (AMD EPYC), summing to 1.8 min."]}}